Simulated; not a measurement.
{"formula": "ZrGeO4", "space_group": "I4_1/a", "property": "Raman spectrum", "method": {"name": "harmonic modes at Γ, from force constants, Born charges and Raman tensors by perturbation theory in r²SCAN, with Placzek's formula for a powder's areas at 532 nm and 300 K, off resonance", "program": "The DFT code, with our own scripts for the modes, their symmetries and their areas", "known_error": "In our tests on 40 insulators, half of 110 measured Raman lines were met within 1.4%, and nine in ten within 7%; the line of largest area was the one that is measured strongest in 8 of 10 crystals (whose spectra we took from memory), and no efficiency was set against a measured one."}, "notes": ["Strongest means of largest area. Widths aren't calculated, and a narrow line may stand taller.", "Only a few kinds of bond are examined in naming a mode's motion, so it may also stretch others.", "The remaining notes are on the crystal's structure and ground state.", "The gap in r²SCAN is typically 20 to 30% too narrow, by our tests."], "caution": "Some of these results are doubtful; see the notes after them.", "structure": {"origin_choice": 2, "cell": {"a": 4.872, "c": 10.595}, "sites": [["Zr", "4a", 0, 0.25, 0.125], ["Ge", "4b", 0, 0.25, 0.625], ["O", "16f", 0.172, 0.0166, 0.2935]], "relaxed_in": "r²SCAN", "starting_structure": "a measured one from the Crystallography Open Database"}, "values": {"lines_allowed_by_symmetry": 13, "strongest_line_cm-1": 374, "strongest_line_percent_of_area": 26, "strongest_line_efficiency_1e-9_per_cm_per_sr": 130, "total_efficiency_1e-9_per_cm_per_sr": 500, "lines": [{"frequency_cm-1": 169, "symmetry": "Bg", "area_percent_of_strongest": 5, "kinetic_energy_and_motion": "Ge 61%, Zr 29%"}, {"frequency_cm-1": 177, "symmetry": "Eg", "area_percent_of_strongest": 4, "kinetic_energy_and_motion": "Zr 55%, Ge 37%"}, {"frequency_cm-1": 251, "symmetry": "Eg", "area_percent_of_strongest": 25, "kinetic_energy_and_motion": "O 39%, Zr 35%, Ge 25%"}, {"frequency_cm-1": 291, "symmetry": "Ag", "area_percent_of_strongest": 15, "kinetic_energy_and_motion": "O 100%; turns GeO₄ groups"}, {"frequency_cm-1": 298, "symmetry": "Bg", "area_percent_of_strongest": 23, "kinetic_energy_and_motion": "Zr 66%, Ge 21%"}, {"frequency_cm-1": 374, "symmetry": "Ag", "area_percent_of_strongest": 100, "kinetic_energy_and_motion": "O 100%; bends GeO₄ groups"}, {"frequency_cm-1": 378, "symmetry": "Eg", "area_percent_of_strongest": 2, "kinetic_energy_and_motion": "O 64%, Ge 27%"}, {"frequency_cm-1": 401, "symmetry": "Bg", "area_percent_of_strongest": 24, "kinetic_energy_and_motion": "O 96%; bends GeO₄ groups"}, {"frequency_cm-1": 484, "symmetry": "Eg", "area_percent_of_strongest": 78, "kinetic_energy_and_motion": "O 97%; stretches Zr–O"}, {"frequency_cm-1": 557, "symmetry": "Bg", "area_percent_of_strongest": 16, "kinetic_energy_and_motion": "O 92%; bends GeO₄ groups"}, {"frequency_cm-1": 716, "symmetry": "Bg", "area_percent_of_strongest": 23, "kinetic_energy_and_motion": "O 89%; stretches Ge–O antisymmetrically"}, {"frequency_cm-1": 772, "symmetry": "Eg", "area_percent_of_strongest": 12, "kinetic_energy_and_motion": "O 90%; stretches Ge–O antisymmetrically"}, {"frequency_cm-1": 794, "symmetry": "Ag", "area_percent_of_strongest": 59, "kinetic_energy_and_motion": "O 100%; stretches Ge–O symmetrically"}], "optical_modes_by_where_symmetry_allows_them": {"Raman": "3Ag + 5Bg + 5Eg", "infrared": "4Au + 4Eu", "neither Raman nor infrared": "3Bu"}, "mean_electronic_permittivity": 4.53}, "measured": ["The measured highest Raman-active phonon that isn't an LO mode is 802 cm⁻¹, by Raman spectroscopy (quoted by Shwetha et al., The Journal of Physical Chemistry C, 2014).", "A measured frequency includes anharmonicity, which a harmonic one leaves out, and a mode that the measurement doesn't see can lie higher."], "ground_state": {"method": "r²SCAN", "program": "dft", "energy_above_hull_meV_per_atom": 0, "magnetic_order": "none"}, "notes_on_the_results": {"notes": ["The line at 484 cm⁻¹ is 78% as strong as the strongest, so the calculation's error could make them change places.", "In the vibration at 374 cm⁻¹, with the largest move of an atom taken as 0.1 Å, the first-order changes of length include −0.07 to +0.08 Å for Zr–O (2.14 to 2.28 Å long).", "A separate calculation of its harmonic spectrum, by frozen waves, found no imaginary mode at its own wavevectors."]}, "run_times": {"this_property": ["r²SCAN DFPT Γ-point phonons, permittivity and Born charges with their ground state (12 atoms, 75 k-points, further k-points of its own for the field's response): 14 s on 16 vCPUs (AMD EPYC).", "r²SCAN DFPT Raman tensors and χ⁽²⁾ with their ground state (12 atoms, 4×4×4 k-mesh, further k-points of its own for the field's response): 35 s on 16 vCPUs (AMD EPYC).", "Together these used 13 vCPU-minutes."]}}